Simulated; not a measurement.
{"material": "amorphous La₇₁Ti₁₅Y₁₄ oxide", "nominal_atomic_percent": {"La": 27.57, "O": 61.17, "Ti": 5.83, "Y": 5.44}, "how_its_cells_were_made": "The learned potential PET-MAD-S 1.6 cooled 6 melts of about 99 atoms (starting temperature 3500 to 4200 K) at 77 to 93 K/ps, with its pressure corrected to DFT's, to 45% of their starting temperature, and then to 300 K in a few ps. VASP, in r²SCAN+rVV10 without spin, then relaxed each glass's atoms and volume at 0 K. Springs kept the hot anions from pairing. So fast a quench leaves more disorder than a real glass has, and the composition may really crystallise or unmix.", "cell": "Number 2 of 6. One cell's values scatter about the glass's.", "atoms_in_the_cell": {"La": 28, "O": 63, "Ti": 6, "Y": 6}, "structure": {"method": "A learned potential's quench, last relaxed in r²SCAN+rVV10 by our DFT code.", "cubic_cell_side_angstrom": 11.945, "positions_angstrom": {"La": [[11.73, 2.23, 11.52], [0.55, 5.03, 2.14], [4.46, 4.82, 2.83], [8.71, 4.26, 9.07], [0.77, 7.4, 7.42], [6.43, 1.52, 2.65], [3.53, 1.84, 5.14], [2.15, 4.55, 9.92], [3.13, 10.53, 6.8], [1.34, 10.02, 9.9], [6.29, 7.47, 3.83], [10.14, 8.43, 2.1], [8.84, 4.33, 1.66], [4.16, 4.99, 6.77], [5.45, 10.4, 10.07], [11.81, 7.0, 11.46], [5.6, 3.96, 11.03], [7.0, 7.1, 0.17], [9.69, 0.62, 2.22], [11.4, 10.46, 5.04], [0.41, 2.26, 3.74], [4.01, 7.27, 9.46], [3.23, 8.1, 0.71], [5.85, 1.38, 7.97], [9.19, 8.59, 9.56], [8.3, 1.02, 10.95], [2.46, 7.75, 4.1], [3.1, 1.81, 1.05]], "O": [[3.43, 9.44, 10.76], [4.07, 11.73, 8.66], [0.55, 9.16, 0.05], [5.09, 7.18, 7.29], [10.25, 3.19, 6.64], [1.03, 1.12, 1.84], [1.42, 7.12, 2.04], [10.3, 8.5, 4.38], [10.8, 2.92, 1.79], [2.45, 8.81, 8.25], [1.33, 2.25, 5.84], [9.73, 9.57, 7.04], [2.62, 10.07, 2.25], [8.21, 3.02, 3.83], [7.87, 5.1, 11.15], [10.67, 0.24, 0.19], [5.72, 10.54, 3.15], [7.69, 11.5, 1.11], [1.73, 0.21, 11.19], [9.35, 7.99, 11.67], [5.1, 3.09, 1.3], [2.45, 3.48, 2.63], [7.09, 2.9, 9.43], [5.77, 9.32, 0.42], [11.14, 10.55, 2.66], [3.03, 5.67, 4.76], [5.5, 3.12, 4.25], [11.45, 4.5, 4.24], [6.46, 8.22, 9.59], [2.06, 6.85, 10.78], [10.39, 0.33, 7.02], [1.14, 9.02, 5.71], [4.09, 9.51, 4.78], [4.5, 4.97, 9.24], [4.85, 6.32, 11.75], [7.22, 8.55, 5.72], [5.93, 9.92, 7.58], [6.94, 5.75, 2.23], [11.49, 8.09, 9.34], [7.77, 8.66, 2.23], [4.32, 7.28, 2.69], [8.9, 10.99, 9.44], [8.03, 2.24, 1.0], [2.36, 11.64, 4.65], [1.3, 11.88, 8.06], [5.94, 5.52, 5.03], [2.27, 5.82, 7.91], [7.29, 3.12, 6.47], [8.7, 5.42, 5.12], [7.73, 0.08, 6.89], [10.5, 6.15, 1.59], [0.54, 4.56, 11.73], [8.21, 7.19, 7.92], [6.19, 0.55, 10.31], [0.93, 2.64, 9.24], [3.42, 2.75, 10.83], [4.15, 0.68, 2.87], [7.85, 0.18, 4.14], [9.9, 2.66, 10.12], [10.81, 6.11, 6.68], [10.66, 0.87, 4.39], [4.95, 0.21, 5.86], [3.98, 2.59, 7.36]], "Ti": [[9.15, 11.17, 7.67], [10.35, 4.71, 5.62], [6.52, 8.17, 7.61], [3.63, 10.89, 3.52], [6.74, 10.1, 1.71], [7.09, 4.05, 4.96]], "Y": [[8.88, 1.54, 5.56], [9.19, 7.56, 5.98], [0.69, 11.06, 1.13], [2.64, 1.19, 9.41], [6.49, 10.75, 5.38], [0.07, 1.78, 7.45]]}}, "density": {"method": "The volume that VASP's r²SCAN+rVV10 gave after the learned potential's quench.", "known_error": "It was 4% from the measured density (root mean square) in 45 oxide glasses and dense films.", "g_per_cm3": 5.57}, "thermal_conductivity": {"method": "Calculated by the harmonic theory of Allen and Feldman, in r²SCAN+rVV10 without spin, by our plane-wave PAW DFT code. That relaxed the cell's atoms again at its volume, to 0.003 eV/Å, and found its force constants by perturbation theory, at 500 eV and Γ. They were interpolated to 4×4×4 wavevectors, with the long-ranged forces of the Born charges. A mode's diffusivity sums its couplings to the others by the heat flux, and we gave that sum's delta function a Gaussian's standard deviation of 0.82 meV, which is four spacings of the lower half of the modes. The modes have Bose–Einstein statistics, and the structure is frozen at every temperature. Anharmonicity, the long free paths of sound waves, any electrons' heat and a film's interfaces are left out.", "known_error": "It usually reads low, and it failed its check on films. For about 55 bulk oxide glasses at room temperature, it gave a median 0.8 of the measured value, and 0.65 to 1.1 for eight in ten. About a quarter of those were measured as diffusivities, which we multiplied by our own heat capacities. For 19 oxide and nitride films the median was 0.8 too, but that range was 0.5 to 1.6, and it predicted the changes between one laboratory's films no better than assuming none. In–Zn and In–Ga–Zn oxides read 0.45 to 0.75, and no oxide of Hf or Zr could be checked. Other temperatures are nearly unchecked, and the cold values can be much lower still, as Si₃N₄'s was at 100 K.", "at_300_k_w_per_m_k": 0.738, "along_x_y_and_z_at_300_k_w_per_m_k": [0.71, 0.753, 0.751], "by_temperature_w_per_m_k": {"100 K": 0.426, "150 K": 0.559, "200 K": 0.645, "250 K": 0.701, "300 K": 0.738, "400 K": 0.782, "500 K": 0.805, "600 K": 0.819}}, "dielectric_response": {"method": "Perturbation theory in r²SCAN+rVV10 by our DFT code, on a shifted 2×2×2 mesh, with the ions' part from the harmonic modes at Γ. One soft mode can dominate that part in a cell.", "known_error": "These weren't themselves checked against measurements. In 356 oxide cells both constants were a median 2% above those of a method in VASP, whose static constant erred by about 25% against measured oxides. That one was 1.6 to 1.8 times too high for five of nine films with much La or Zr, and only 0.4 to 0.6 of the four highest measured constants, those of Nb₂O₅, SrTa₂O₆, LaLuO₃ and a bismuth borate.", "electronic_dielectric_constant": 4.13, "static_dielectric_constant": 21.3, "mean_born_charges_e": {"La": 4.05, "O": -2.53, "Ti": 3.91, "Y": 3.79}}, "run_times": ["r²SCAN+rVV10 relaxation, perturbation theory with a field and Allen–Feldman sums in our DFT code (103 atoms): 803 s on 16 vCPUs (AMD EPYC)."]}